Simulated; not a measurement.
{"formula": "Ho3Ag3Ga8", "space_group": "Immm", "property": "electric field gradients and quadrupole couplings", "method": {"name": "r²SCAN", "program": "our DFT code", "known_error": "In our tests on 74 crystals, 83 quadrupole couplings of various elements lay typically 10% from the measured ones, and within 25% four times in five, though small ones can be far off."}, "notes": ["The gradients are for atoms at rest. Vzz is the tensor's principal value of largest size. A coupling is the size of eQVzz/h, for the isotope's tabulated quadrupole moment Q (Stone, IAEA, INDC(NDS)-0833, 2021). A site's number counts its element's sites in the structure's order.", "In our tests on five metals of lanthanides with 4f in the core, each relaxed in both codes, our DFT code's and VASP's gradients at atoms other than the lanthanide and Pt differed by up to a quarter, and small ones and their asymmetries by more.", "Any hyperfine field from the 4f moments of Ho is left out.", "The remaining notes are on the crystal's structure and ground state.", "Ho is calculated as trivalent, with its 4f electrons held in the core, so their moment and levels are left out. Its PAW file is pslibrary's, regenerated with an added f projector that was set by agreement with VASP."], "caution": "Some of these results are doubtful; see the notes after them.", "structure": {"cell": {"a": 4.263, "b": 9.476, "c": 12.842}, "sites": [["Ho", "2a", 0, 0, 0], ["Ho", "4i", 0, 0, 0.301], ["Ag", "2d", 0.5, 0, 0.5], ["Ag", "4h", 0, 0.1969, 0.5], ["Ga", "8l", 0, 0.2811, 0.1432], ["Ga", "8l", 0, 0.3696, 0.3408]], "relaxed_in": "r²SCAN", "starting_structure": "a calculated one from the Materials Project"}, "values": {"sites": {"Ho1": {"Vzz_1e21_V_per_m2": null}, "Ho2": {"Vzz_1e21_V_per_m2": null}, "Ag1": {"Vzz_1e21_V_per_m2": -2.82, "asymmetry": 0.75}, "Ag2": {"Vzz_1e21_V_per_m2": -1.42, "asymmetry": 0.06}, "Ga1": {"Vzz_1e21_V_per_m2": -4.99, "asymmetry": 0.97, "isotope": "69Ga", "quadrupole_coupling_size_MHz": 20.6, "highest_NQR_line_MHz": 11.8}, "Ga2": {"Vzz_1e21_V_per_m2": 2.26, "asymmetry": 0.47, "Vzz_axis": "at 43° to its shortest bond (to Ga)", "isotope": "69Ga", "quadrupole_coupling_size_MHz": 9.34, "highest_NQR_line_MHz": 4.83}}}, "ground_state": {"method": "r²SCAN", "program": "our DFT code", "energy_above_hull_meV_per_atom": 0, "magnetic_order_without_4f_moments": "none"}, "notes_on_the_results": {"notes": ["In 10²¹ V/m², Vzz comes out as +5.96 (asymmetry 0.51) at Ho1 and +6.84 (asymmetry 0.46) at Ho2. That isn't given as a value, since the 4f electrons are frozen as a round shell, which leaves out their own gradient.", "By Löwdin's projections, Ga1's p orbital along the axis of Vzz holds 0.86 electrons, and the two across it 0.75 each on average; Ga2's p orbital along the axis of Vzz holds 0.75 electrons, and the two across it 0.81 each on average. These counts move charge from anions to cations, so they compare only between sites with like neighbours, and to about 0.03 electron. In our tests an imbalance of under 0.2 electron followed the gradient poorly.", "At Ag1 and Ag2, a coarser mesh of k-points may change the gradient by up to a quarter, or by 0.04 × 10²¹ V/m² where it is small.", "Where the asymmetry is near 1, Vzz's sign and axis say little."]}, "run_times": {"this_property": ["Our DFT code, r²SCAN single point with electric field gradients, 2 runs (14 atoms): 15 s (400 k-points) and 25 s (675 k-points) on 16 vCPUs (AMD EPYC).", "Our DFT code, r²SCAN single point (14 atoms, 400 k-points): 24 s on 16 vCPUs (AMD EPYC).", "Together these used 17 vCPU-minutes."]}}